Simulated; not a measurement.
{"material": "amorphous Si₈₂Mg₁₈ oxide", "family": "silicate glasses and oxynitrides", "design": {"base": "Si", "second": "Mg", "second_percent": 18, "third": null, "third_percent": 0, "fourth": null, "fourth_percent": 0, "nitrogen": 0}, "nominal_atomic_percent": {"Mg": 6.38, "O": 64.54, "Si": 29.08}, "method": "One cell of this glass, which learned potentials quenched from the melt and DFT then relaxed. One cell's values scatter about the glass's. Springs kept the hot anions from pairing. So fast a quench leaves more disorder than a real glass has, and the composition may really crystallise or unmix. VASP then calculated the cells in r²SCAN+rVV10 at one k-point, without spin. A learned potential proposes how the ions follow a strain or a field, and directions in which it slides are pinned. That can leave one cell's modulus a fifth too high. The moduli are Voigt's averages, an upper bound. Neighbours are counted within 1.32 times the cation's usual distance to its three nearest anions, and their means are over the cations. The mean bond length averages each kind of bond's median. The formation energy is from the elements' crystals and molecules, with no correction. The electrons' responses are plain r²SCAN's. The spectrum is of independent electrons on a finer mesh, with the empty bands raised by HSE06's shift. Tauc's line is fitted where α is 30,000 to 200,000 per cm, and no gap is given where it ends well below the cells' lowest transitions. The index is at 633 nm, from ε∞ in a finite field, with that spectrum's dispersion.", "check_against_measurements": {"summary": "Against measurements on dense films and bulk glasses of oxides and oxynitrides, this method's mean error, and its root-mean-square error in a change, were: density 1% low and 5% (45 cases); Young's modulus 18% low and 21% (29 cases); index 1% high and 3% (34 cases); dielectric constant κ 3% low and 37% (76 cases); Tauc gap 13% low and 23% (31 cases, and 1 with no value). Over amorphous materials of all sorts, they were 1% high and 2% for 50 bond lengths, and 1% high and 13% for 53 coordination numbers. No formation energy or thermal conductivity was compared.", "properties": {"density": {"bar": "met", "least_change_taken_as_resolved": "12%"}, "Young's modulus": {"bar": "missed, with an error in a change of 21% (23% among films), against a bar of 11% and 64% for predicting no change", "least_change_taken_as_resolved": "26%"}, "refractive index": {"bar": "missed, with an error in a change of 4.1% among films, against a bar of 3.5% and 19% for predicting no change", "least_change_taken_as_resolved": "7%"}, "dielectric constant κ": {"bar": "missed, with an error in a change of 37% (45% among films), against a bar of 15% and 90% for predicting no change", "least_change_taken_as_resolved": "57%"}, "Tauc gap": {"bar": "missed, with an error in a change of 23%, against a bar of 9% and 39% for predicting no change", "least_change_taken_as_resolved": "26%"}, "mean bond length": {"bar": "missed, with an error in a change of 2.7% among films, against a bar of 2% and 22% for predicting no change", "least_change_taken_as_resolved": "4%"}, "mean coordination number": {"bar": "missed, with an error in a change of 13% (15% among films), against a bar of 10% and 69% for predicting no change", "least_change_taken_as_resolved": "17%"}}}, "atoms_in_the_cell": {"Mg": 6, "O": 64, "Si": 29}, "density_g_per_cm3": 2.567, "youngs_modulus_gpa": 93.37, "mean_coordination": 4.2, "mean_bond_length_angstrom": 1.711, "formation_energy_ev_per_atom": -2.967, "static_dielectric_constant": 4.883, "refractive_index": 1.54, "tauc_gap_ev": 6.826, "bulk_modulus_gpa": 52.481, "shear_modulus_gpa": 38.792, "electronic_dielectric_constant": 2.344, "hse06_gap_between_levels_at_gamma_ev": 5.727, "failures": [], "structure_from_the_learned_potential": {"cubic_cell_side_angstrom": 10.909, "positions_angstrom": {"Mg": [[8.807, 1.655, 9.385], [0.369, 8.197, 0.566], [10.065, 10.046, 10.127], [6.951, 7.941, 6.86], [5.656, 10.77, 0.874], [4.15, 8.623, 10.541]], "O": [[4.855, 1.945, 4.717], [6.891, 0.367, 5.038], [9.111, 10.299, 5.999], [1.83, 5.021, 2.532], [0.62, 8.857, 9.63], [4.545, 10.279, 4.63], [2.447, 8.356, 0.637], [2.581, 8.839, 5.453], [10.614, 10.081, 1.133], [0.715, 3.302, 1.281], [3.709, 7.285, 2.793], [10.458, 5.459, 3.721], [5.714, 6.343, 1.319], [10.852, 0.816, 3.398], [8.246, 8.11, 5.068], [9.819, 5.246, 1.165], [5.177, 7.578, 7.248], [9.298, 2.857, 0.223], [9.225, 9.73, 3.327], [2.112, 0.463, 4.826], [5.592, 4.546, 7.29], [8.269, 10.606, 9.663], [3.129, 8.268, 8.797], [7.699, 3.768, 5.94], [1.037, 7.449, 2.527], [8.803, 3.492, 2.774], [6.879, 9.997, 7.394], [0.071, 4.426, 9.801], [3.675, 3.299, 8.712], [1.273, 2.056, 7.397], [7.999, 1.421, 7.236], [7.038, 2.307, 9.497], [9.455, 7.867, 10.71], [3.681, 3.707, 3.076], [8.092, 6.033, 3.149], [1.095, 7.857, 7.265], [0.305, 4.472, 7.089], [5.811, 0.542, 2.599], [1.551, 6.489, 4.917], [7.009, 6.227, 5.666], [1.174, 2.86, 4.832], [9.461, 6.144, 8.533], [4.866, 6.801, 9.806], [10.648, 0.833, 9.196], [7.448, 6.094, 10.242], [4.771, 1.814, 10.688], [5.14, 8.906, 1.339], [6.858, 2.675, 1.193], [3.488, 3.77, 5.974], [7.731, 8.158, 8.729], [6.172, 7.705, 3.543], [3.02, 3.529, 0.486], [5.749, 9.801, 9.909], [9.951, 2.476, 5.971], [1.788, 10.449, 7.985], [5.555, 4.467, 4.599], [2.527, 9.642, 2.965], [10.867, 8.573, 5.037], [3.332, 5.726, 7.852], [9.112, 3.515, 8.212], [2.159, 1.937, 2.591], [5.571, 4.329, 10.515], [2.27, 1.436, 9.784], [8.747, 0.928, 1.873]], "Si": [[1.294, 7.903, 5.671], [2.97, 10.056, 4.477], [3.376, 2.56, 10.156], [8.643, 2.834, 6.798], [7.398, 6.967, 4.236], [4.153, 7.051, 8.288], [6.122, 2.802, 10.643], [8.614, 7.058, 9.652], [4.28, 3.439, 4.513], [1.039, 6.036, 3.434], [5.213, 7.586, 2.238], [1.323, 1.514, 3.875], [10.24, 4.721, 8.391], [9.291, 5.04, 2.698], [1.232, 0.96, 8.607], [1.626, 8.884, 8.422], [9.952, 10.844, 2.37], [0.543, 3.0, 6.319], [7.097, 9.717, 9.054], [5.916, 5.874, 10.701], [3.966, 4.272, 7.455], [8.399, 2.463, 1.576], [6.41, 4.721, 5.914], [9.434, 9.232, 4.825], [7.689, 0.086, 6.375], [2.324, 3.502, 2.001], [5.526, 0.584, 4.131], [10.53, 3.965, 0.386], [2.506, 8.211, 2.219]]}}, "structure_relaxed_by_dft": {"cubic_cell_side_angstrom": 10.867, "positions_angstrom": {"Mg": [[8.768, 1.655, 9.341], [0.36, 8.16, 0.575], [10.015, 10.016, 10.107], [6.919, 7.92, 6.83], [5.617, 10.757, 0.844], [4.123, 8.607, 10.499]], "O": [[4.863, 1.952, 4.712], [6.897, 0.372, 5.001], [9.115, 10.274, 5.992], [1.82, 4.996, 2.485], [0.607, 8.827, 9.602], [4.542, 10.247, 4.619], [2.433, 8.336, 0.636], [2.587, 8.792, 5.466], [10.597, 10.044, 1.135], [0.699, 3.25, 1.278], [3.691, 7.256, 2.794], [10.43, 5.414, 3.729], [5.708, 6.326, 1.324], [10.805, 0.812, 3.404], [8.22, 8.091, 5.074], [9.795, 5.232, 1.165], [5.148, 7.538, 7.201], [9.247, 2.853, 0.211], [9.193, 9.68, 3.317], [2.104, 0.467, 4.842], [5.57, 4.522, 7.269], [8.216, 10.578, 9.652], [3.109, 8.237, 8.767], [7.665, 3.747, 5.889], [1.025, 7.415, 2.524], [8.759, 3.472, 2.772], [6.861, 9.963, 7.358], [0.088, 4.413, 9.76], [3.667, 3.248, 8.669], [1.276, 2.061, 7.359], [7.983, 1.423, 7.216], [6.996, 2.307, 9.437], [9.395, 7.855, 10.692], [3.658, 3.678, 3.056], [8.074, 6.026, 3.14], [1.078, 7.784, 7.25], [0.322, 4.482, 7.045], [5.8, 0.553, 2.577], [1.579, 6.437, 4.899], [6.997, 6.207, 5.662], [1.182, 2.871, 4.786], [9.437, 6.151, 8.497], [4.856, 6.79, 9.771], [10.587, 0.831, 9.139], [7.427, 6.042, 10.196], [4.748, 1.779, 10.653], [5.112, 8.888, 1.338], [6.816, 2.664, 1.183], [3.463, 3.756, 5.949], [7.677, 8.131, 8.708], [6.149, 7.693, 3.549], [2.994, 3.501, 0.462], [5.691, 9.781, 9.855], [9.924, 2.48, 5.932], [1.755, 10.394, 7.913], [5.521, 4.483, 4.57], [2.499, 9.607, 2.984], [10.845, 8.519, 5.012], [3.306, 5.689, 7.849], [9.085, 3.524, 8.173], [2.166, 1.89, 2.566], [5.518, 4.313, 10.475], [2.252, 1.387, 9.739], [8.711, 0.914, 1.854]], "Si": [[1.305, 7.844, 5.66], [2.965, 10.018, 4.492], [3.351, 2.516, 10.106], [8.617, 2.836, 6.763], [7.378, 6.951, 4.232], [4.132, 7.023, 8.257], [6.084, 2.793, 10.591], [8.575, 7.038, 9.621], [4.262, 3.433, 4.492], [1.049, 5.996, 3.42], [5.195, 7.568, 2.24], [1.328, 1.503, 3.863], [10.217, 4.728, 8.349], [9.261, 5.015, 2.698], [1.213, 0.946, 8.548], [1.605, 8.838, 8.386], [9.918, 10.799, 2.366], [0.557, 3.009, 6.277], [7.052, 9.692, 9.021], [5.892, 5.852, 10.663], [3.946, 4.244, 7.431], [8.355, 2.448, 1.568], [6.381, 4.706, 5.889], [9.419, 9.198, 4.819], [7.68, 0.095, 6.347], [2.31, 3.465, 1.979], [5.523, 0.59, 4.112], [10.491, 3.944, 0.38], [2.491, 8.188, 2.219]]}}, "run_times": ["melt and quench on the learned potential PET-MAD-S 1.6 (with VASP's single points, to correct its pressure), 6 runs (99 to 101 atoms): 4,649 to 6,732 s each on 4 vCPUs (AMD EPYC).", "r²SCAN+rVV10 relaxation in VASP, 6 runs (99 to 101 atoms): 241 to 576 s each on 16 vCPUs (AMD EPYC, Intel Xeon).", "r²SCAN response to a field in VASP, 4 runs (99 to 101 atoms): 659 to 1,936 s each on 16 vCPUs (AMD EPYC, Intel Xeon).", "r²SCAN response to a field in VASP (again, by damped steps, as the Born charges had missed their sum rule), 3 runs (99 to 101 atoms): 1,239 to 2,144 s each on 16 vCPUs (AMD EPYC).", "r²SCAN+rVV10 force constants in VASP, 4 runs (99 to 101 atoms): 492 to 741 s each on 16 vCPUs (AMD EPYC).", "r²SCAN+rVV10 elastic constants in VASP, 6 runs (99 to 101 atoms): 661 to 1,291 s each on 16 vCPUs (AMD EPYC, Intel Xeon).", "HSE06 levels in VASP, 4 runs (99 to 101 atoms): 116 to 152 s each on 16 vCPUs (AMD EPYC).", "r²SCAN optical spectrum in VASP, 4 runs (99 to 101 atoms): 326 to 688 s each on 16 vCPUs (AMD EPYC, Intel Xeon)."]}